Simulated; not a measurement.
{"formula": "LaYIr", "space_group": "C2/m", "property": "relaxed structure and formation energy", "method": {"name": "r²SCAN", "program": "our DFT code", "known_error": "On alloys and other crystals with few anions or none in our tests, it missed measured formation enthalpies by 0.05 eV per atom and volumes by 1.5% on average. Its competing phases and elements may have used any of our builds. Put on one zero, their energies agreed within 0.13 meV per atom in nine of ten, but about one magnetic run in fifty ended in another state."}, "notes": ["A learned potential took the relaxation's first steps, and DFT finished it. No distortion of lower symmetry was looked for, except any that an order of spins or orbitals brings, so the crystal may be unstable against one.", "The values with spin–orbit coupling rest on a further run, with no atom moved. All the others leave it out. In our tests on six compounds, our DFT code and VASP differed by 0.01 eV per atom on average in the coupling's effect on the formation energy.", "The hull is built from a list of measured and predicted phases of these elements, in the same method. Most of those were relaxed by a learned potential and then loosely by DFT, which in a few left the potential's cell as it was.", "In our tests the cohesive energies of 22 transition metals missed by 0.4 eV per atom on average, and a compound carries its elements' errors in proportion.", "The states at the Fermi level are averaged over about 0.1 eV.", "The formation energy is relative to double hcp La, hcp Y (ferromagnetic in r²SCAN, unlike the real metal; the moments lower that metal by about 40 meV per Y atom) and fcc Ir.", "Our list of phases has no other structure of this formula, so none was compared."], "values": {"formation_energy_eV_per_atom": -0.683, "energy_above_hull_meV_per_atom": 45, "cohesive_energy_eV_per_atom": 5.74, "band_gap_eV": 0.0, "states_at_fermi_level_per_eV_per_atom": 1.05, "unenhanced_sommerfeld_coefficient_mJ_per_K2_per_mol_of_atoms": 2.47, "density_g_per_cm3": 8.65, "volume_Å3_per_atom": 26.87, "magnetic_order": "none", "formation_energy_with_spin_orbit_eV_per_atom": -0.671, "band_gap_with_spin_orbit_eV": 0.0, "states_at_fermi_level_with_spin_orbit_per_eV_per_atom": 1.0, "dimensions_of_bonding": 3, "is_polar": false, "nearest_neighbours_Å": {"La–Ir": 2.64, "Y–Ir": 2.85}, "neighbours": {"La": "4 Ir (1 at 2.64, 1 at 3.27 and 2 at 3.60 Å), 4 Y (2 at 3.52 and 2 at 3.70 Å) and 4 La (1 at 3.74, 2 at 3.75 and 1 at 3.76 Å)", "Y": "4 Ir (2 at 2.85 and 2 at 2.95 Å), 4 Y (1 at 3.36, 2 at 3.42 and 1 at 3.48 Å) and 4 La (2 at 3.52 and 2 at 3.70 Å) [distorted cuboctahedron]", "Ir": "2 La at 2.64 and 3.27 Å and 4 Y (2 at 2.85 and 2 at 2.95 Å)"}, "lowest_mixture_of_other_formulas": [{"formula": "La7Ir3", "space_group": "P6_3mc", "share_of_atoms": 0.476, "formation_energy_eV_per_atom": -0.635, "structure_is_from": "the Materials Project"}, {"formula": "Y5Ir3", "space_group": "P4/ncc", "share_of_atoms": 0.444, "formation_energy_eV_per_atom": -0.832, "structure_is_from": "the Materials Project"}, {"formula": "Y7Ir3", "space_group": "Pnma", "share_of_atoms": 0.079, "formation_energy_eV_per_atom": -0.713, "structure_is_by_analogy": true}], "energy_above_that_mixture_meV_per_atom": 45}, "structure": {"cell": {"a": 6.846, "b": 6.839, "c": 6.902, "beta": 93.76}, "sites": [["La", "4i", 0.2435, 0, 0.3886], ["Y", "4g", 0, 0.2546, 0], ["Ir", "4i", 0.2177, 0, 0.7679]], "relaxed_in": "r²SCAN", "before_relaxation": {"source": "a calculated one from the Alexandria database", "space_group": "C2/m", "cell": {"a": 6.816, "b": 6.816, "c": 6.954, "beta": 91.17}, "sites": [["La", "4i", 0.2474, 0, 0.3818], ["Y", "4g", 0, 0.2514, 0], ["Ir", "4i", 0.2401, 0, 0.7647]]}}, "notes_on_the_results": {"notes": ["No lower state came from starting with parallel or opposed spins."]}, "run_times": {"relaxation_and_ground_state": ["The learned potential PET-MAD, first guess at the structure, which DFT may not use (6 atoms): 14 s on 4 vCPUs (Intel Xeon).", "Our DFT code, r²SCAN single point, 9 runs (6 atoms): from 9 s (192 k-points, light settings) to 23 s (605 k-points) on 4 vCPUs (AMD EPYC), summing to 2.4 min.", "Our DFT code, r²SCAN single point, 3 runs (spin-polarised, light settings): from 10 s (12 atoms, 96 k-points) to 14 s (6 atoms, 200 k-points) on 16 vCPUs (AMD EPYC), summing to 38 s.", "Our DFT code, r²SCAN relaxation (6 atoms, 256 k-points, 9 steps): 17 s on 16 vCPUs (AMD EPYC).", "Our DFT code, r²SCAN single point with band energies (6 atoms, 300 k-points, bands at 392 k-points): 12 s on 16 vCPUs (AMD EPYC).", "Our DFT code, r²SCAN single point with density of states (6 atoms, 108 k-points, 864-point k-mesh for the density of states): 9 s on 16 vCPUs (AMD EPYC).", "Our DFT code, r²SCAN+SOC single point with density of states (6 atoms, 108 k-points, 864-point k-mesh for the density of states): 15 s on 16 vCPUs (AMD EPYC).", "Together these used 35 vCPU-minutes."]}}